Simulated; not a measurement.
{"title": "H₂O breaking the Ge–Si back bond of (*Ge)(*Si)(*SiH)GeH, on Si₀.₅Ge₀.₅(100)-(2×1), with one H on each dimer atom, at site 5", "sort": "cleavage of a back bond", "process": "chemical etching, by neutral molecules or atoms in a vacuum, with no ions, light or solvent", "equation": "(*Ge)(*Si)(*SiH)GeH + H₂O(g) → (*Ge)(*SiH)GeH(OH) + *SiH", "notation": "A star marks an atom that is bound to the rest of the solid, a dot a dangling bond, and (g) one molecule or atom in the gas.", "surface": "Si₀.₅Ge₀.₅(100)-(2×1), with one H on each dimer atom.", "molecules": ["H₂O, water"], "series": [{"series": "A molecule breaks one of a surface atom's bonds (the proton's relay: none; the surface: Si₀.₅Ge₀.₅(100)-(2×1), with one H on each dimer atom; the site: 5; the bond: to *Si (a back bond); the atom's end groups: H; the atom's bonds to the solid: 3)", "what_changes": "the etchant", "here": "H₂O"}, {"series": "A molecule breaks one of a surface atom's bonds (the etchant: H₂O; the proton's relay: none; the surface: Si₀.₅Ge₀.₅(100)-(2×1), with one H on each dimer atom; the site: 5; the atom's end groups: H; the atom's bonds to the solid: 3; the kind of bond: one to the solid)", "what_changes": "the bond", "here": "to *Si (a back bond)"}, {"series": "A molecule breaks one of a surface atom's bonds (the etchant: H₂O; the proton's relay: none; the surface: Si₀.₅Ge₀.₅(100)-(2×1), with one H on each dimer atom; the site: 5; the bond: to *Si (a back bond); the atom's bonds to the solid: 3)", "what_changes": "the atom's end groups", "here": "H"}, {"series": "A molecule breaks one of a surface atom's bonds (the etchant: H₂O; the proton's relay: none; the atom's end groups: H; the atom's bonds to the solid: 3; the kind of bond: one to the solid)", "what_changes": "the surface and its site, and where an atom has unlike bonds the one that breaks", "here": "Si₀.₅Ge₀.₅(100)-(2×1), with one H on each dimer atom; site 5; (*Ge)(*Si)(*SiH)GeH; bond to *Si (a back bond)"}], "method": {"slab": "The slab was cut from the bulk crystal, with 7 atomic layers and an H-capped back. The lowest 2 layers and their H are held. For this record DFT relaxed all but the 32 held atoms of the slab's 80 (Ge₂₈Si₂₈H₂₄), in a periodic cell of 11.07 by 11.07 Å at 90° (1.22 nm²) that is 25 Å high. The cell's sides and the held atoms' places were set beforehand, with our DFT code, another plane-wave PAW code.", "dft": "Plane-wave PAW DFT in VASP 6.6.1, with a cutoff of 500 eV, a 2×2 mesh of k-points shifted from Γ by 0.5 and 0.5 of a step, Gaussian smearing of 0.01 eV and a dipole correction. Each gas is one molecule in a box, at the same cutoff. The PAW datasets are VASP's Ge_GW, Ge_d, H_GW, O_GW_new and Si, whose projectors are applied in real space on slabs. Of an element's two, the one with the d shell as valence is for its atoms in the bonds that the search named, those that leave, those bound to N, O or F before the step, and a gas's. Structures were converged on r²SCAN+rVV10's own forces, to 0.03 eV/Å unless a doubt says otherwise, by our optimiser, in which a learned potential only chooses the next point. A few later relaxations took BFGS steps instead. Each energy is then a single point from a fresh start, with its total moment held at a whole number. Where a closed shell on a slab had orbitals that polarise easily, or a narrow gap, a start with opposed moments was tried too, and a triplet if that won, if the gap was narrow or, in r²SCAN+rVV10, if one atom had filled and empty levels close together. A molecule with a small gap was tried at other total moments. Other methods began from r²SCAN+rVV10's moments, and on a slab kept an open shell's total. The lowest state is given, and that search can miss a lower one. The values in HSE06-D3(BJ), rev-vdW-DF2 and RPBE are such single points on r²SCAN+rVV10's structures, and not those methods' own minima or saddles. RPBE has no dispersion term, so can put a state that dispersion binds, as it does a large adsorbed molecule, far too high. Short launches in RPBE start each run, seed its spins, and print the charges of r²SCAN+rVV10's orbitals, which they then hold still. Their energies and forces, of which VASP can warn, aren't used. HSE06's exact exchange is on VASP's coarser grid (PRECFOCK = Fast), which by an estimate puts about 1% of such cases off by 0.02 to 0.05 eV, or over 10% of a small value.", "search": "Paths were searched with the potential PET-MAD (PET-MAD-S 1.6, learned from r²SCAN without spin), with D3(BJ) added. From 1 choice of reacting atoms it relaxed 104 poses with the bonds half made, tried to climb from 10 of them to saddles, and drove the bonds from 10 other starts, and found 20 paths, repeats included. 2 of the lowest paths were then tried in DFT. The record gives one that runs downhill from the gas if there is one, and otherwise the lowest, preferring those without side reactions. Each saddle has a negative curvature in DFT, and was followed down on both sides. A lower path, or another reaction altogether, may exist. Any barrier between the gas and the path's start wasn't searched for in DFT. Beside those counts, a second search from 29 new starts, with another learned potential, offered DFT one further path. The lowest product was also sought by a second search, from new starts.", "clusters": "A value “on a cluster” is the slab's in HSE06-D3(BJ), plus the named method's less HSE06-D3(BJ)'s on H18Ge3OSi6, which is cut from each structure around the reacting atoms, with H on its 12 cut bonds. A gas is its own cluster. Those runs are PySCF's, all-electron and scalar-relativistic (X2C), with density fitting and no counterpoise correction. The functionals are in x2c-TZVPPall with added diffuse functions, and the VV10 and rVV10 terms are evaluated on densities that were converged without them. Whatever the cluster leaves out, such as most of a molecule's binding by dispersion, stays the hybrid's. As a test of the cut, the change from r²SCAN+rVV10 to HSE06-D3(BJ) in the barrier differs by 0.01 eV between cluster and slab, or 0% of that value. In six steps of deposition, ωB97M-V's values on a cluster lay a mean 0.07 eV (6%) from its values on the whole slab in our DFT code, mostly binding more, and 0.19 eV (25%) for one adsorption.", "zero_point_terms": "They are harmonic, from the vibrations of 13 atoms at and around the reacting bonds, with all the others held. DFT's are from central differences of 0.03 Å, which soften the turning of an X–H, so that a free H₂'s or HF's reads up to about 200i cm⁻¹. "}, "known_errors": ["Where 17 saddles from the same search were set against experiments, mostly for small molecules on silicon and metals, r²SCAN+rVV10's energy from the gas was off by 0.38 eV on average (70% of their mean size), and too low in 16. Against seven measured activation energies of eliminations from silanes, halodisilanes and germanes in the gas, r²SCAN+rVV10 with zero-point terms was off by 0.18 eV on average (8%), and missed our mark on the changes between like reactions (0.28 eV off, or about 100% of their mean size). On those molecules ωB97M-V (7%) and CCSD(T) (5%) met our marks. The highest step of one atom's removal didn't predict the measured activation energies of eight whole etches of Si and SiO₂, and missed our mark. Three of those, all by halogens or their atoms, had a stage for which no path to a stable product was found, and the other five were off by 0.8 eV on average (about 80%). These checks, and any counts of repeated searches, are from calculations in our DFT code, another code. The quickest 26 of 28 steps that were searched afresh in both codes had the same sort of outcome, though in one a search found only a part of the path. Their r²SCAN+rVV10 barriers and other energies differed by a mean 0.018 eV (under 2%), and by at most 0.05 eV but for two reaction energies (0.13 and 0.28 eV), whose searches probably found different products. The other 2 weren't compared.", "In a random 44 steps with a whole barrier, a harder search from another seed moved that by a mean 0.04 eV (3%), and lowered no highest saddle by over 0.05 eV, but in two it found only a barrier 0.3 or 0.5 eV (5 or 48%) higher. Of eight with a partial or stray path, it lowered one by 1.05 eV (75% of those barriers' mean). Of 11 with no barrier, it gave a saddle in one. ", "Energies are electronic ones, extrapolated to no smearing, with no zero-point, thermal or entropy terms and no spin–orbit coupling. They hold for this slab and coverage, and the slab's size wasn't varied for this case."], "doubts": ["The alloy is one random arrangement, with each layer half Ge and every dimer Si–Ge, whereas Ge gathers at a real face."], "reacting_bonds": {"mechanism_searched": "The reacting Ge atom gains OH, and the Si atom from which it parts gains H.", "site_and_mechanism": "directly", "bonds_to_form": ["Ge54–O81", "Si43–H82"], "bonds_to_break": ["O81–H82", "Ge54–Si43"]}, "outcome": "One saddle was found on the path.", "values": [{"quantity": "barrier", "definition": "The energy of the saddle less that of the path's start.", "eV": {"r²SCAN+rVV10": 1.86, "HSE06-D3(BJ)": 1.91, "rev-vdW-DF2": 1.75, "RPBE": 1.81, "ωB97M-V on a cluster": 2.02}, "agreement": "The slab's 3 methods with dispersion span 0.16 eV, or 9% of r²SCAN+rVV10's value.", "zero_point_term_to_add_eV": {"r²SCAN+rVV10": -0.07}}, {"quantity": "saddle's energy from the gas", "definition": "The energy of the saddle less that of the reactants apart. It's negative where the saddle lies below the gas's level.", "eV": {"r²SCAN+rVV10": 1.6, "HSE06-D3(BJ)": 1.68, "rev-vdW-DF2": 1.53, "RPBE": 1.93, "ωB97M-V on a cluster": 1.77}, "agreement": "The slab's 3 methods with dispersion agree on the sign, and span 0.15 eV, or 9% of r²SCAN+rVV10's value. RPBE, without dispersion, has the same sign as r²SCAN+rVV10.", "zero_point_term_to_add_eV": {"r²SCAN+rVV10": -0.02}}, {"quantity": "reverse barrier", "definition": "The energy of the saddle less that of the path's end.", "eV": {"r²SCAN+rVV10": 1.0, "HSE06-D3(BJ)": 0.93, "rev-vdW-DF2": 0.94, "RPBE": 0.98, "ωB97M-V on a cluster": 1.14}, "agreement": "The slab's 3 methods with dispersion span 0.07 eV, or 7% of r²SCAN+rVV10's value.", "zero_point_term_to_add_eV": {"r²SCAN+rVV10": -0.02}}, {"quantity": "largest rise", "definition": "Each method's own largest rise from one state to a later one, between the reactants and the products, among the states that it calculated. In r²SCAN+rVV10 it's from the path's start to the saddle.", "eV": {"r²SCAN+rVV10": 1.86, "HSE06-D3(BJ)": 1.91, "rev-vdW-DF2": 1.75, "RPBE": 1.93, "ωB97M-V on a cluster": 2.02}, "agreement": "The slab's 3 methods with dispersion span 0.16 eV, or 9% of r²SCAN+rVV10's value.", "zero_point_term_to_add_eV": {"r²SCAN+rVV10": -0.07}}, {"quantity": "adsorption energy", "definition": "The energy of the path's start less that of the reactants apart. It's negative where the gas binds, before it reacts. Only places near the reacting sites were searched.", "eV": {"r²SCAN+rVV10": -0.25, "HSE06-D3(BJ)": -0.23, "rev-vdW-DF2": -0.22, "RPBE": 0.12, "ωB97M-V on a cluster": -0.25}, "agreement": "The slab's 3 methods with dispersion agree on the sign, and span 0.03 eV, or 12% of r²SCAN+rVV10's value. RPBE, without dispersion, has the opposite sign to r²SCAN+rVV10.", "zero_point_term_to_add_eV": {"r²SCAN+rVV10": 0.05}}, {"quantity": "reaction energy", "definition": "The energy of the path's end less that of the reactants apart. It's negative where the step releases energy. The product is the minimum in which this path ends, and may not be the lowest.", "eV": {"r²SCAN+rVV10": 0.61, "HSE06-D3(BJ)": 0.75, "rev-vdW-DF2": 0.59, "RPBE": 0.95, "ωB97M-V on a cluster": 0.63}, "agreement": "The slab's 3 methods with dispersion agree on the sign, and span 0.16 eV, or 26% of r²SCAN+rVV10's value. RPBE, without dispersion, has the same sign as r²SCAN+rVV10.", "zero_point_term_to_add_eV": {"r²SCAN+rVV10": -0.01}}, {"quantity": "reaction energy to the lowest product found", "definition": "The same equation's energy, to the lowest product found, which was built from another form of it by exchanging the places of unlike groups on one or two atoms, and relaxed by DFT. No path to that product was calculated. This case's series take this value. Its route or site: directly. In it Si43 is bonded to H82, Si51, Si35 and Si34; Ge54 is bonded to H78, O81, Si55 and Ge46; O81 is bonded to H83 and Ge54; H82 is bonded to Si43.", "eV": {"r²SCAN+rVV10": 0.48, "HSE06-D3(BJ)": 0.63, "rev-vdW-DF2": 0.47, "RPBE": 0.86}, "agreement": "The slab's 3 methods with dispersion agree on the sign, and span 0.16 eV, or 33% of r²SCAN+rVV10's value. RPBE, without dispersion, has the same sign as r²SCAN+rVV10."}], "rate_constants": {"about": "log₁₀ of rates in s⁻¹ over one saddle at one site, by harmonic transition-state theory. Each takes its method's energies, and r²SCAN+rVV10's quantum vibrations of the atoms that the zero-point terms cover, with those under 50 cm⁻¹ raised to that. The spread is that of the methods with dispersion. It isn't the whole error, since tunnelling, other paths, anharmonic motion and the other atoms' entropy are left out. None is given where a barrier is too low for the theory, or from a molecule that the method binds by under 3kT. They haven't been checked against measurements, and aren't rates of growth or etching.", "tables": [{"of": "From the gas over the saddle. It's for a free site and an ideal gas at 1 Torr, and holds while adsorbed molecules mostly desorb again. None is given where they would mostly fill the site.", "rates": [{"celsius": 25, "log10_per_second": {"r²SCAN+rVV10": -24.1, "HSE06-D3(BJ)": -25.4, "rev-vdW-DF2": -22.9, "RPBE": -29.6, "ωB97M-V on a cluster": -26.9}, "spread_in_decades": 4.0}, {"celsius": 250, "log10_per_second": {"r²SCAN+rVV10": -12.8, "HSE06-D3(BJ)": -13.5, "rev-vdW-DF2": -12.1, "RPBE": -15.9, "ωB97M-V on a cluster": -14.4}, "spread_in_decades": 2.3}, {"celsius": 600, "log10_per_second": {"r²SCAN+rVV10": -6.6, "HSE06-D3(BJ)": -7.1, "rev-vdW-DF2": -6.2, "RPBE": -8.5, "ωB97M-V on a cluster": -7.6}, "spread_in_decades": 1.4}]}, {"of": "From the path's start over the saddle. The molecule can desorb instead, so this doesn't rank gases by how readily they react.", "rates": [{"celsius": 25, "log10_per_second": {"r²SCAN+rVV10": -18.7, "HSE06-D3(BJ)": -19.5, "rev-vdW-DF2": -16.8, "RPBE": null, "ωB97M-V on a cluster": -21.4}, "spread_in_decades": 4.6}, {"celsius": 250, "log10_per_second": {"r²SCAN+rVV10": -6.0, "HSE06-D3(BJ)": -6.5, "rev-vdW-DF2": -4.9, "RPBE": null, "ωB97M-V on a cluster": -7.5}, "spread_in_decades": 2.6}]}, {"of": "Backwards from the path's end over the saddle.", "rates": [{"celsius": 25, "log10_per_second": {"r²SCAN+rVV10": -4.3, "HSE06-D3(BJ)": -3.2, "rev-vdW-DF2": -3.3, "RPBE": -4.0, "ωB97M-V on a cluster": -6.7}, "spread_in_decades": 3.5}, {"celsius": 250, "log10_per_second": {"r²SCAN+rVV10": 2.8, "HSE06-D3(BJ)": 3.5, "rev-vdW-DF2": 3.4, "RPBE": 3.0, "ωB97M-V on a cluster": 1.5}, "spread_in_decades": 2.0}, {"celsius": 600, "log10_per_second": {"r²SCAN+rVV10": 6.6, "HSE06-D3(BJ)": 7.0, "rev-vdW-DF2": 6.9, "RPBE": 6.7, "ωB97M-V on a cluster": 5.8}, "spread_in_decades": 1.2}]}]}, "states": {"about": "All of these are r²SCAN+rVV10's, unless a key names another method. An atom's number is its place in the cell, and a bonded neighbour is any atom within about 1.3 times the sum of the covalent radii, which at a saddle can be a mere contact. Energies count from the surface before the step, with any arriving gas far away. An imaginary wavenumber is from DFT's curvature along a direction that the optimiser's model gave, so its size is roughly a lower limit. Stiff vibrations are the harmonic ones above 1300 cm⁻¹, of the atoms around the reacting bonds alone. A slab's gap and edges are those of the whole thin slab at its k-points, surface states and underside included, so they aren't the material's own. Those points omit Γ, so they can overstate even the slab's gap, and serve only to compare states. Where a molecule has no bound empty level, its LUMO is a state of its box. The dipole is the whole cell's, and is positive where its positive end is on top. Bader's charges are left out where their basins were doubtful, and on a slab with covalent bonds between like atoms, where their signs can mislead. Hirshfeld's are on another scale, and are usually several times smaller. ", "in_order": [{"state": "the surface before the step", "is": "a minimum", "lengths_Å": {"Ge54–Si43": 2.4}, "stiff_vibrations_per_cm": [2058, 2154, 2158], "bonded_neighbours_Å": {"Si43": "Si51 2.34, Si35 2.36, Si34 2.39, Ge54 2.40", "Ge54": "H78 1.54, Si43 2.40, Si55 2.46, Ge46 2.44"}, "hirshfeld_charges_e": {"Si43": 0.0, "Ge54": 0.06}, "gap_eV": {"r²SCAN+rVV10": 1.68, "HSE06-D3(BJ)": 2.07}, "band_edges_from_the_vacuum_eV": {"r²SCAN+rVV10": {"highest_filled": -5.06, "lowest_empty": -3.38}, "HSE06-D3(BJ)": {"highest_filled": -5.26, "lowest_empty": -3.19}}, "dipole_e_Å": 0.01}, {"state": "the arriving gas", "is": "a molecule of H₂O", "lengths_Å": {"O81–H82": 0.96}, "stiff_vibrations_per_cm": [1629, 3778, 3882], "bonded_neighbours_Å": {"O81": "H82 0.96, H83 0.96", "H82": "O81 0.96"}, "hirshfeld_charges_e": {"O81": -0.31, "H82": 0.15}, "homo_lumo_gap_eV": {"r²SCAN+rVV10": 7.19, "HSE06-D3(BJ)": 7.95}}, {"state": "the path's start", "is": "a minimum", "energy_eV": -0.25, "lengths_Å": {"Ge54–O81": 3.52, "Si43–H82": 3.88, "O81–H82": 0.97, "Ge54–Si43": 2.39}, "stiff_vibrations_per_cm": [1628, 2077, 2153, 2179, 3718, 3807], "bonded_neighbours_Å": {"Si43": "Si51 2.34, Si35 2.36, Si34 2.39, Ge54 2.39", "Ge54": "H78 1.54, Si43 2.39, Si55 2.45, Ge46 2.44", "O81": "H83 0.96, H82 0.97", "H82": "O81 0.97"}, "hirshfeld_charges_e": {"Si43": 0.01, "Ge54": 0.06, "O81": -0.27, "H82": 0.13}, "gap_eV": {"r²SCAN+rVV10": 1.67, "HSE06-D3(BJ)": 2.06}, "dipole_e_Å": 0.04}, {"state": "the saddle", "is": "a saddle", "energy_eV": 1.6, "lengths_Å": {"Ge54–O81": 1.97, "Si43–H82": 1.93, "O81–H82": 1.11, "Ge54–Si43": 3.4}, "angles_deg": {"H82–O81–Ge54": 92, "Si43–Ge54–O81": 61, "O81–H82–Si43": 161, "Ge54–Si43–H82": 41}, "imaginary_wavenumber_per_cm": 227, "stiff_vibrations_per_cm": [1587, 2009, 2143, 2152, 3680], "bonded_neighbours_Å": {"Si43": "Si51 2.34, Si34 2.35, Si35 2.35", "Ge54": "H78 1.55, O81 1.97, Si55 2.42, Ge46 2.45", "O81": "H83 0.97, H82 1.11, Ge54 1.97", "H82": "O81 1.11"}, "hirshfeld_charges_e": {"Si43": -0.08, "Ge54": 0.2, "O81": -0.18, "H82": 0.05}, "gap_eV": {"r²SCAN+rVV10": 1.4, "HSE06-D3(BJ)": 1.78}, "dipole_e_Å": 0.19}, {"state": "the path's end", "is": "a minimum", "energy_eV": 0.61, "lengths_Å": {"Ge54–O81": 1.81, "Si43–H82": 1.48, "O81–H82": 2.33, "Ge54–Si43": 3.65}, "stiff_vibrations_per_cm": [1986, 2143, 2184, 2216, 3803], "bonded_neighbours_Å": {"Si43": "H82 1.48, Si51 2.34, Si34 2.35, Si35 2.35", "Ge54": "H78 1.56, O81 1.81, Si55 2.43, Ge46 2.51", "O81": "H83 0.96, Ge54 1.81", "H82": "Si43 1.48"}, "hirshfeld_charges_e": {"Si43": 0.05, "Ge54": 0.23, "O81": -0.3, "H82": -0.09}, "gap_eV": {"r²SCAN+rVV10": 1.75, "HSE06-D3(BJ)": 2.16}, "dipole_e_Å": 0.11}]}, "structures": {"about": "Positions in Å of the reacting groups and the atoms that hold them, with the vacuum along +z. The minima and saddles are r²SCAN+rVV10's. The slab is periodic in its plane, so two bonded atoms may be printed a cell apart.", "the path's start": "Si34 5.53 8.31 12.67; Si35 2.78 11.05 12.38; Si43 4.09 9.77 13.88; Ge46 1.29 6.99 13.93; Si51 4.99 11.53 15.14; Ge54 2.26 8.88 15.15; Si55 0.51 10.59 15.08; H78 2.62 8.53 16.60; O81 5.44 8.37 16.57; H82 6.39 8.50 16.73; H83 5.31 7.43 16.73", "the saddle": "Si34 5.56 8.35 12.62; Si35 2.78 10.97 12.44; Si43 4.10 9.68 13.90; Ge46 1.21 6.96 13.97; Si51 5.03 11.48 15.06; Ge54 1.41 8.68 15.72; Si55 0.29 10.74 15.14; H78 0.75 8.13 17.01; O81 3.16 8.79 16.61; H82 3.69 8.99 15.65; H83 3.43 7.92 16.96", "the path's end": "Si34 5.62 8.31 12.56; Si35 2.76 11.03 12.37; Si43 4.20 9.77 13.74; Ge46 1.23 7.01 14.08; Si51 5.00 11.47 15.13; Ge54 1.44 8.73 15.89; Si55 0.28 10.73 15.15; H78 0.56 8.16 17.03; O81 3.01 9.06 16.74; H82 3.33 8.80 14.45; H83 2.94 8.76 17.66"}, "run_times": ["search for the step's paths with the learned potential PET-MAD and D3(BJ) (83 atoms): 431 s on 16 vCPUs (Intel Xeon).", "starts for a second search with the learned potential PET-MAD and D3(BJ) (83 atoms): 264 s on 8 vCPUs (AMD EPYC).", "searches for saddles and their ends with a learned potential, and not DFT (83 atoms): 43 s on one shared H100.", "single points on a second search's paths with the learned potential PET-MAD and D3(BJ) (83 atoms): 31 s on 4 vCPUs (AMD EPYC).", "search for the lowest product with the learned potential PET-MAD and D3(BJ) (83 atoms): 218 s on 16 vCPUs (AMD EPYC).", "first guesses at the step's saddles with the learned potential PET-MAD and D3(BJ) (83 atoms): 175 s on 16 vCPUs (Intel Xeon).", "relaxations with a learned potential, and not DFT (83 atoms): 31 s on one shared H100.", "checks of the proposed structures with the learned potential PET-MAD and D3(BJ) (83 atoms): 16 s on 8 vCPUs (Intel Xeon).", "single points of a molecule or a capped cluster in HSE06-D3(BJ), ωB97M-V, r²SCAN+rVV10, in a triple-zeta basis, in PySCF, 4 runs (25 to 28 atoms): 275 to 353 s each on 16 vCPUs (AMD EPYC, Intel Xeon).", "single points of a molecule or a capped cluster in HSE06-D3(BJ), ωB97M-V, r²SCAN+rVV10, in a triple-zeta basis, in PySCF (3 atoms): 12 s on 8 vCPUs (AMD EPYC)."]}